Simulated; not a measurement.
{"formula": "ZnGa3ON3", "space_group": "P1", "property": "refractive index and optical absorption", "method": {"name": "r²SCAN by independent particles, moved to HSE06's gap, without excitons, local fields, phonons or spin–orbit coupling", "program": "dft", "known_error": "In our tests on 54 crystals with direct gaps over 1.2 eV, it missed the refractive index measured below the gap by 3% on average, while Abbe numbers were about a quarter too high, and absorption near the edge was often only half the measured."}, "notes": ["The onsets share the error of HSE06's gap. In our tests on 150 semiconductors to which it gave 1 to 4 eV, HSE06 missed the measured gap by 0.3 eV on average, and was up to about 1 eV too narrow in ionic ones.", "The remaining notes are on the crystal's structure and ground state.", "The gap of an oxide of Zn, Cd, In or tetravalent Sn in r²SCAN is often half the real one."], "caution": "Some of these results are doubtful; see the notes after them.", "structure": {"cell": {"a": 6.407, "b": 6.407, "c": 10.395, "alpha": 89.85, "beta": 89.96, "gamma": 60.01}, "sites": [["Zn", "1a", 0, 0, 0], ["Zn", "1a", 0.1612, 0.1765, 0.7457], ["Zn", "1a", 0.4941, 0.011, 0.9996], ["Zn", "1a", 0.6654, 0.6676, 0.2415], ["Ga", "1a", 0.0084, 0.4957, 0.9902], ["Ga", "1a", 0.1658, 0.1701, 0.2351], ["Ga", "1a", 0.1679, 0.6593, 0.7366], ["Ga", "1a", 0.1688, 0.664, 0.2368], ["Ga", "1a", 0.4964, 0.4934, 0.9916], ["Ga", "1a", 0.4988, 0.5008, 0.4819], ["Ga", "1a", 0.5087, 0.9958, 0.4805], ["Ga", "1a", 0.6632, 0.171, 0.235], ["Ga", "1a", 0.6634, 0.1731, 0.7357], ["Ga", "1a", 0.6726, 0.6586, 0.7364], ["Ga", "1a", 0.9952, 0.5099, 0.4811], ["Ga", "1a", 0.9954, 0.995, 0.4827], ["O", "1a", 0.1663, 0.1653, 0.5441], ["O", "1a", 0.5125, 0.9933, 0.788], ["O", "1a", 0.6707, 0.6562, 0.038], ["O", "1a", 0.9936, 0.9939, 0.786], ["N", "1a", 0.0072, 0.4969, 0.3005], ["N", "1a", 0.1594, 0.1763, 0.0499], ["N", "1a", 0.1672, 0.6665, 0.5505], ["N", "1a", 0.1703, 0.6598, 0.0501], ["N", "1a", 0.4945, 0.0098, 0.2996], ["N", "1a", 0.4957, 0.4973, 0.3], ["N", "1a", 0.4989, 0.5015, 0.7996], ["N", "1a", 0.6647, 0.1745, 0.0502], ["N", "1a", 0.666, 0.1676, 0.5506], ["N", "1a", 0.6657, 0.6665, 0.5498], ["N", "1a", 0.9934, 0.5125, 0.8013], ["N", "1a", 0.9998, 0.0005, 0.2998]], "relaxed_in": "r²SCAN", "starting_structure": "a calculated one from the Open Quantum Materials Database"}, "values": {"refractive_index_at_long_wavelengths": 2.19, "electronic_permittivity": 4.81, "refractive_index_at_589_nm": 2.29, "refractive_index_at_589_nm_by_polarisation": {"along a": 2.25, "nearly perpendicular to the ac plane": 2.31, "at 6° from c": 2.32}, "birefringence_at_long_wavelengths": 0.031, "birefringence_at_589_nm": 0.074, "abbe_number": null, "onset_of_direct_absorption_at_1_per_μm_eV": 1.91, "onset_above_band_gap_eV": 0.39, "onset_of_direct_absorption_at_10_per_μm_eV": 4.11, "direct_absorption_at_589_nm_per_μm": 1.8, "efficiency_of_an_ideal_solar_cell_0.5_μm_thick_by_direct_absorption_percent": 22.8}, "ground_state": {"method": "r²SCAN", "program": "dft", "energy_above_hull_meV_per_atom": 58, "magnetic_order": "none"}, "notes_on_the_results": {"notes": ["Every transition is moved up by 0.95 eV, which makes the least direct gap 1.52 eV, as in HSE06. That is also its band gap.", "The transition across r²SCAN's least direct gap, at Γ, is weak: its Kane energy 2|p|²/m is 0.39 eV, as a mean over polarisations. The first transition at that point whose mean Kane energy is 1 eV or more lies 1.25 eV higher.", "Direct absorption that is under 1 per μm, but can still matter in a thick piece, begins at the least direct gap of 1.52 eV.", "Some polarisation reaches 1 per μm at 1.54 eV, and at 2.67 eV all of them do, a spread of 1.13 eV. The first polarisation lies along a and the last along c, 89° apart.", "Light of 589 nm lies above the direct gap, so the index there is the real part of a complex one, which we haven't tested and which can change fast with the wavelength. The mean index doesn't rise from 656 nm to 486, where it is 2.29 and 2.28, so it has no Abbe number.", "Sunlight (AM1.5G) offers 28.4 mA/cm² above the band gap of 1.52 eV, of which a film 500 nm thick on a mirror, with no reflection at its front, absorbs 20.5. With only the radiative loss of a perfect absorber with that gap, a film's efficiency would be 22.8%. That is as uncertain as the absorption near the edge.", "The shift exceeds the gap that it corrects, so the strength of the absorption near the edge is uncertain."]}, "run_times": {"this_property": ["HSE06 single point with band energies (32 atoms, 60 k-points, bands at 2 k-points): 2.1 min on 32 vCPUs (AMD EPYC).", "r²SCAN single point with independent-particle optics, 2 runs (32 atoms, 108 k-points): 72 s (1 k-point for the optics, 40 empty bands) and 37 min (85 empty bands) on 16 vCPUs (AMD EPYC).", "Together these used 11 vCPU-hours."]}}